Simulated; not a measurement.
{"formula": "Ba12Pt5P", "space_group": "C2/m", "property": "plasma frequency and Fermi velocity", "method": {"name": "r²SCAN+rVV10", "program": "The DFT code and BoltzTraP2 26.3.1", "known_error": "In our tests on 28 metals, its plasma frequencies missed the measured ones by 13% in the median and were mostly too high, most of all in the magnets Fe and FeSn, at 1.7 and 2.6 times the measured."}, "notes": ["BoltzTraP2 interpolated the bands from 1586 irreducible k-points. The sums over the Fermi surface are at 300 K, without spin–orbit coupling. The plasma frequency is Drude's, unscreened. All electrons are taken to have one mean free path λ, which isn't calculated. Correlations that make electrons heavier are left out."], "values": {"plasma_frequency_eV": 1.53, "rms_fermi_velocity_1e5_m_per_s": 2.57, "resistivity_times_mean_free_path_1e-16_ohm_m2": 59.3, "lowest_plasma_frequency_eV": 1.29, "highest_plasma_frequency_eV": 1.64, "resistivity_times_mean_free_path_along_best_axis_1e-16_ohm_m2": 53.7, "resistivity_times_mean_free_path_along_worst_axis_1e-16_ohm_m2": 73.0}, "structure": {"cell": {"a": 7.909, "b": 13.701, "c": 15.316, "beta": 99.69}, "sites": [["Ba", "4i", 0.2026, 0, 0.612], ["Ba", "4i", 0.369, 0, 0.1098], ["Ba", "8j", 0.1303, 0.1668, 0.8888], ["Ba", "8j", 0.2033, 0.3331, 0.6121], ["Pt", "2a", 0, 0, 0], ["Pt", "4g", 0, 0.3326, 0], ["Pt", "4h", 0, 0.1668, 0.5], ["P", "2d", 0, 0.5, 0.5]], "relaxed_in": "r²SCAN+rVV10", "starting_structure": "a calculated one from the Alexandria database"}, "ground_state": {"method": "r²SCAN+rVV10", "program": "dft", "energy_above_hull_meV_per_atom": 33, "magnetic_order": "none"}, "notes_on_the_results": {"notes": ["The plasma frequency is 1.29 eV at 4° from the normal to the ab plane and 1.64 across that direction, with a root mean square of 1.53. On their own k-mesh, these sums have 0.62 states per eV and atom at the Fermi level.", "The resistivity times λ is 53.7 × 10⁻¹⁶ Ω m² at 5° from a, 54.8 along b and 73.0 at 5° from the normal to the ab plane, with a harmonic mean of 59.3."]}, "run_times": {"this_property": ["r²SCAN+rVV10 single point with band energies, 10 runs (18 atoms, 60 k-points): from 20 s (bands at 34 k-points) to 2.4 min (bands at 793 k-points) on 16 vCPUs (AMD EPYC), summing to 15 min.", "BoltzTraP2, band interpolation and Boltzmann transport, 5 runs (18 atoms, 9 bands): from 2 s (34 irreducible k-points) to 14 s (1,586 irreducible k-points) on 4 vCPUs (AMD EPYC), summing to 25 s.", "Together these used 4.0 vCPU-hours."]}}